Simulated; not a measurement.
{"formula": "TlSnF7", "space_group": "P2_1/c", "property": "electric field gradients and quadrupole couplings", "method": {"name": "r²SCAN", "program": "dft", "known_error": "In our tests on 74 crystals, 83 quadrupole couplings of various elements lay typically 10% from the measured ones, and within 25% four times in five, though small ones can be far off."}, "notes": ["The gradients are for atoms at rest. Vzz is the tensor's principal value of largest size. A site's number counts its element's sites in the structure's order.", "Spin–orbit coupling is left out, which can move the gradients at and beside Tl and Sn. In our tests it moved some heavy elements' by next to nothing, and Bi's in Bi₂Se₃ by over half.", "We haven't compared a gradient at Tl with measurement, so the known error doesn't cover it.", "The remaining notes are on the crystal's structure and ground state.", "The gap of a halide in r²SCAN is typically 25 to 35% too narrow, by our tests."], "values": {"sites": {"Tl": {"Vzz_1e21_V_per_m2": -7.55, "asymmetry": 0.32}, "Sn": {"Vzz_1e21_V_per_m2": -1.48, "asymmetry": 0.11}, "F1": {"Vzz_1e21_V_per_m2": 13.3, "asymmetry": 0.33, "Vzz_axis": "at 13° to its shortest bond (to Sn)"}, "F2": {"Vzz_1e21_V_per_m2": 15.7, "asymmetry": 0.33, "Vzz_axis": "at 18° to its shortest bond (to Tl)"}, "F3": {"Vzz_1e21_V_per_m2": 16.5, "asymmetry": 0.08, "Vzz_axis": "towards a neighbouring Sn"}, "F4": {"Vzz_1e21_V_per_m2": 14.5, "asymmetry": 0.26, "Vzz_axis": "at 14° to its shortest bond (to Sn)"}, "F5": {"Vzz_1e21_V_per_m2": 15.5, "asymmetry": 0.2, "Vzz_axis": "towards a neighbouring Sn"}, "F6": {"Vzz_1e21_V_per_m2": 15.1, "asymmetry": 0.16, "Vzz_axis": "towards a neighbouring Sn"}, "F7": {"Vzz_1e21_V_per_m2": 17.3, "asymmetry": 0.07, "Vzz_axis": "towards a neighbouring Sn"}}}, "structure": {"cell": {"a": 8.75, "b": 5.446, "c": 11.926, "beta": 117.52}, "sites": [["Tl", "4e", 0.1855, 0.24, 0.2644], ["Sn", "4e", 0.271, 0.7391, 0.0428], ["F", "4e", 0.0183, 0.7441, 0.9505], ["F", "4e", 0.0394, 0.6051, 0.7297], ["F", "4e", 0.2646, 0.5463, 0.1819], ["F", "4e", 0.2642, 0.0755, 0.4574], ["F", "4e", 0.2827, 0.0315, 0.1436], ["F", "4e", 0.2922, 0.5618, 0.4137], ["F", "4e", 0.4764, 0.2071, 0.3666]], "relaxed_in": "r²SCAN", "starting_structure": "a calculated one from the Materials Project"}, "ground_state": {"method": "r²SCAN", "program": "dft", "energy_above_hull_meV_per_atom": 0, "magnetic_order": "none"}, "notes_on_the_results": {"notes": ["By Löwdin's projections, F2's p orbital along the axis of Vzz holds 1.71 electrons, and the two across it 1.94 each on average; F3's p orbital along the axis of Vzz holds 1.72 electrons, and the two across it 1.95 each on average; F7's p orbital along the axis of Vzz holds 1.71 electrons, and the two across it 1.95 each on average. These counts move charge from anions to cations, so they compare only between sites with like neighbours, and to about 0.03 electron. In our tests such counts followed large changes of a gradient, but not always those of about 10%."]}, "run_times": {"this_property": ["r²SCAN single point with electric field gradients (36 atoms, 80 k-points): 19 s on 16 vCPUs (AMD EPYC).", "r²SCAN single point (36 atoms, 80 k-points): 24 s on 16 vCPUs (AMD EPYC).", "Together these used 11 vCPU-minutes."]}}